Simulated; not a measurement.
{"formula": "MoPt12Ga3", "space_group": "P4/mmm", "property": "magnetic ordering temperature, exchange couplings and magnons", "method": {"name": "r²SCAN linear response, with a classical Monte Carlo", "program": "The DFT code and UppASD 6.0.2"}, "notes": ["The spins are turned slightly, with all the electrons free to relax, and the energy is mapped on E = −Σ J e·e over pairs of unit vectors, so a positive J favours parallel spins.", "The model leaves out anisotropy, which can hold a collinear order against a small gain.", "The Curie–Weiss temperature is much rougher than an ordering temperature, and can have the wrong sign where couplings compete.", "A coupling's neighbours are the number of such pairs that an atom of its first site has, on average.", "The values leave out spin–orbit coupling.", "The remaining notes are on the crystal's structure and ground state.", "r²SCAN can give a metal moments that are too large, or that the real one lacks, and can choose the wrong order."], "caution": "Some of these results are doubtful; see the notes after them.", "values": {"curie_temperature_K": null, "mean_field_temperature_K": null, "curie_weiss_temperature_K": 171, "model_keeps_the_order": false, "magnon_bandwidth_meV": null, "mean_spins_with_what_they_induce_μB": {"Mo": 0.65}, "chief_couplings": [{"pair": "Mo–Mo", "distance_Å": 3.92, "neighbours": 4, "J_meV": 7.69}, {"pair": "Mo–Mo", "distance_Å": 5.54, "neighbours": 4, "J_meV": 6.21}, {"pair": "Mo–Mo", "distance_Å": 7.84, "neighbours": 4, "J_meV": 1.13}, {"pair": "Mo–Mo", "distance_Å": 8.77, "neighbours": 8, "J_meV": -0.58}, {"pair": "Mo–Mo", "distance_Å": 11.09, "neighbours": 4, "J_meV": -2.79}, {"pair": "Mo–Mo", "distance_Å": 11.76, "neighbours": 4, "J_meV": 0.46}, {"pair": "Mo–Mo", "distance_Å": 16.61, "neighbours": 8, "J_meV": 0.04}]}, "structure": {"cell": {"a": 3.921, "c": 15.661}, "sites": [["Mo", "1a", 0, 0, 0], ["Pt", "1c", 0.5, 0.5, 0], ["Pt", "1d", 0.5, 0.5, 0.5], ["Pt", "2h", 0.5, 0.5, 0.2486], ["Pt", "4i", 0, 0.5, 0.1229], ["Pt", "4i", 0, 0.5, 0.3755], ["Ga", "1b", 0, 0, 0.5], ["Ga", "2g", 0, 0, 0.2584]], "relaxed_in": "r²SCAN", "starting_structure": "a calculated one from the Alexandria database"}, "ground_state": {"method": "r²SCAN", "program": "dft", "energy_above_hull_meV_per_atom": 17, "magnetic_order": "ferromagnetic", "kind_of_order_is_decided_in_this_method": false}, "notes_on_the_results": {"notes": ["In this calculation it is a metal.", "All of one atom's couplings add up to: Mo +44.3 meV. The model fades them out between 12 and 24 Å, and each sum is of the faded ones, though the chief couplings are given whole.", "Cooled in UppASD, the model ends in a spiral or canted state, 0.55 meV per spin below this order. That gain is 2.4% of the cooled state's energy. In that state the Mo–Mo pairs at 5.54 Å that are parallel in this order have a mean cosine of +0.84, and the Mo–Mo pairs at 11.09 Å that are parallel in this order have a mean cosine of +0.42.", "In a classical Monte Carlo (UppASD) the cooled state orders at 40 K, against 175 K in mean field. Since that state isn't the collinear order that was calculated, neither of its temperatures is given as a value. Couplings from small turns may not hold so far from the calculated order, so they suggest only that turning some spins would lower it. In one direction its order has next to no stiffness, since its layers or chains are hardly coupled or since couplings cancel, and a lone layer or chain of such spins never quite orders. So the Monte Carlo's figure is only an estimate: the temperature at which the order spreads across the finite sample that was simulated, or across one of its layers. Whether and where the real crystal orders would depend on its anisotropy and on quantum fluctuations, which are left out.", "The response is on a k-mesh of 400 points, with a smearing of 0.1 eV.", "A metal's distant couplings converge slowly. In our test on 142 metals of up to 16 atoms, by the force theorem, a k-mesh 1.5 times as fine, with the couplings faded out by 36 Å, changed the mean-field temperature by a median 1%. It changed those stiffnesses and magnon speeds that we would give as values by a median 3%, and one in ten by over 14%, and it reversed the order's stability against small turns in 9 of the metals.", "The remaining notes are on the crystal's structure and ground state.", "The magnetic order is undecided, since the lowest states are too close to rank with confidence."]}, "run_times": {"this_property": ["r²SCAN single point (16 atoms, 64 k-points, spin-polarised, light settings): 20 s on 4 vCPUs (Intel Xeon).", "r²SCAN single point with exchange couplings (16 atoms, 400 k-points, spin-polarised): 2.8 min on 16 vCPUs (Intel Xeon).", "UppASD, classical Heisenberg Monte Carlo temperature scan with the model's ground state (1 spin and 129 couplings per cell, supercells of some thousands of spins): 6.3 min on 2 vCPUs (Intel Xeon).", "UppASD, classical Heisenberg Monte Carlo temperature scan with the model's ground state, repeated with runs 16 times as long (1 spin and 129 couplings per cell, supercells of some thousands of spins): 18 min on 4 vCPUs (AMD EPYC).", "Together these used 2.2 vCPU-hours."]}}